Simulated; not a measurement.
{"formula": "Th2CH2", "space_group": "P-3m1", "property": "plasma frequency and Fermi velocity", "method": {"name": "r²SCAN", "program": "The DFT code and BoltzTraP2 26.3.1", "known_error": "In our tests on 28 metals, its plasma frequencies missed the measured ones by 13% in the median and were mostly too high, most of all in the magnets Fe and FeSn, at 1.7 and 2.6 times the measured."}, "notes": ["BoltzTraP2 interpolated the bands from 318 irreducible k-points. The sums over the Fermi surface are at 300 K, without spin–orbit coupling. The plasma frequency is Drude's, unscreened. All electrons are taken to have one mean free path λ, which isn't calculated. Correlations that make electrons heavier are left out."], "values": {"plasma_frequency_eV": 3.55, "rms_fermi_velocity_1e5_m_per_s": 5.85, "resistivity_times_mean_free_path_1e-16_ohm_m2": 23.3, "lowest_plasma_frequency_eV": 3.43, "highest_plasma_frequency_eV": 3.8, "resistivity_times_mean_free_path_along_best_axis_1e-16_ohm_m2": 20.2, "resistivity_times_mean_free_path_along_worst_axis_1e-16_ohm_m2": 25.2}, "structure": {"cell": {"a": 3.814, "c": 6.313}, "sites": [["Th", "2d", "1/3", "2/3", 0.2314], ["C", "1a", 0, 0, 0], ["H", "2d", "1/3", "2/3", 0.6174]], "relaxed_in": "r²SCAN", "starting_structure": "a calculated one from the Alexandria database"}, "ground_state": {"method": "r²SCAN", "program": "dft", "energy_above_hull_meV_per_atom": 0, "magnetic_order": "none"}, "notes_on_the_results": {"notes": ["The plasma frequency is 3.43 eV in the ab plane and 3.80 along c, with a root mean square of 3.55. On their own k-mesh, these sums have 0.22 states per eV and atom at the Fermi level.", "The resistivity times λ is 25.2 × 10⁻¹⁶ Ω m² in the ab plane and 20.2 along c, with a harmonic mean of 23.3."]}, "run_times": {"this_property": ["r²SCAN single point with band energies, 3 runs (5 atoms, 700 k-points): from 4 s (bands at 119 k-points) to 9 s (bands at 320 k-points) on 4 vCPUs, summing to 18 s.", "BoltzTraP2, band interpolation and Boltzmann transport, 2 runs (5 atoms, 2 bands): 3 s (119 irreducible k-points) and 4 s (318 irreducible k-points) on 4 vCPUs (AMD EPYC).", "Together these used 1.7 vCPU-minutes."]}}